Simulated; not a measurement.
{"formula": "SrNiIO6", "space_group": "C2", "property": "band gap and magnetic moments under pressure", "method": {"name": "r²SCAN, from cells of slightly less and more volume with the shape and atoms relaxed, at 0 K", "program": "dft", "known_error": "In our tests of r²SCAN on nine mostly stiff crystals without moments, the gap's dE/d ln V was on average 1.0 eV from the measured one and its dE/dP 7 meV per GPa, though a soft crystal's error per GPa can be many times that, and those tests say nothing of a magnet's slopes."}, "notes": ["The slopes leave out spin–orbit coupling, which can change them.", "The remaining notes are on the crystal's structure and ground state.", "r²SCAN can choose the wrong magnetic order, or give one to a crystal that really has none."], "caution": "Some of these results are doubtful; see the notes after them.", "structure": {"cell": {"a": 5.161, "b": 8.637, "c": 5.422, "beta": 91.46}, "sites": [["Sr", "2a", 0, 0, 0], ["Ni", "2b", 0, 0.6724, 0.5], ["I", "2b", 0, 0.3371, 0.5], ["O", "4c", 0.1216, 0.5077, 0.6946], ["O", "4c", 0.1726, 0.2009, 0.7109], ["O", "4c", 0.1935, 0.8225, 0.6864]], "relaxed_in": "r²SCAN", "starting_structure": "a calculated one from the Alexandria database"}, "values": {"gap_slope_with_pressure_meV_per_GPa": -1.4, "gap_slope_with_log_volume_eV": 0.14, "least_direct_gap_slope_with_log_volume_eV": 0.03, "log_moment_slope_with_log_volume": 0.35, "hydrostatic_bulk_modulus_GPa": 97.6}, "ground_state": {"method": "r²SCAN", "program": "dft", "energy_above_hull_meV_per_atom": 0, "band_gap_eV": 0.68, "band_gap_with_spin_orbit_eV": 0.68, "magnetic_order": "ferromagnetic", "kind_of_order_is_decided_in_this_method": false}, "notes_on_the_results": {"notes": ["With 2% less and more volume (steps of 0.02 in ln V), and the shape and atoms relaxed, in the same magnetic order, the pressure changes by +2.05 and −1.86 GPa, which is a bulk modulus of 97.6 GPa. Each 1% of volume changes a by 0.22%, b by 0.21% and c by 0.57%, and the angles too.", "The r²SCAN gap changes by −3 meV when squeezed and by +3 meV when stretched, so dE/d ln V is 0.14 eV and dE/dP is −1.4 meV per GPa.", "The least direct gap changes by −1 meV when squeezed and by 0 meV when stretched, so its dE/d ln V is 0.03 eV and its dE/dP is −0.3 meV per GPa.", "The integral of the spin density's size, which is 0.13 μB per atom, changes by −0.68% when squeezed and by +0.72% when stretched, so d ln m/d ln V is 0.35. The net moment doesn't change.", "A slope of under 1 eV in the volume is within the method's error, so even its sign is unsure.", "The remaining notes are on the crystal's structure and ground state.", "The magnetic order is undecided, since the lowest states are too close to rank with confidence.", "The gap depends on the order: in r²SCAN and on the same k-points, another state, with opposed spins and no net moment, has a gap that is 0.06 eV wider.", "Without a U, the gap in r²SCAN of a compound with moments on an open d shell can be several times too narrow."]}, "run_times": {"this_property": ["r²SCAN relaxation in a fixed cell, 7 runs (9 atoms, 300 k-points, spin-polarised): from 13 s (2 steps) to 61 s (6 steps) on 16 vCPUs, summing to 3.7 min.", "r²SCAN single point with band energies, 3 runs (9 atoms, 300 k-points, spin-polarised): from 15 s to 25 s (both of those: bands at 71 k-points) on 16 vCPUs (Intel Xeon), summing to 57 s.", "Together these used 74 vCPU-minutes."]}}